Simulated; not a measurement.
{"formula": "K3MnH5", "space_group": "I4/mcm", "property": "altermagnetism and spin splitting", "method": {"name": "r²SCAN", "program": "dft", "known_error": "Its classing of a given order agreed with a second analysis for all 137 antiferromagnets in our tests, so it is as sure as the calculated order and structure."}, "notes": ["The remaining notes are on the crystal's structure and ground state.", "r²SCAN can choose the wrong magnetic order, or give one to a crystal that really has none."], "caution": "The crystal's structure or ground state is in some doubt; see the notes after the results.", "structure": {"cell": {"a": 7.532, "c": 11.615}, "sites": [["K", "4a", 0, 0, 0.25], ["K", "8h", 0.182, 0.682, 0], ["Mn", "4b", 0, 0.5, 0.25], ["H", "4c", 0, 0, 0], ["H", "16l", 0.1297, 0.6297, 0.3434]], "relaxed_in": "r²SCAN", "starting_structure": "a calculated one from the Materials Project"}, "values": {"is_altermagnet": false, "largest_spin_moment_within_a_sphere_μB": 3.4}, "ground_state": {"method": "r²SCAN", "program": "dft", "energy_above_hull_meV_per_atom": 0, "magnetic_order": "antiferromagnetic"}, "notes_on_the_results": {"notes": ["In the calculated order, spins are opposed in all of the Mn–Mn pairs at 5.33 Å and in all at 5.81 Å. The real crystal's pattern can be another.", "It isn't an altermagnet, since an inversion takes one spin's atoms to the other's, which makes the two spins' bands the same at every k-point. None of the orders that were searched is one.", "The remaining notes are on the crystal's structure and ground state.", "Without a U, the gap in r²SCAN of a compound with moments on an open d shell can be several times too narrow."]}}